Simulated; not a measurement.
{"formula": "CaRh2In2", "space_group": "P4/mbm", "property": "orbital make-up of the electronic states", "method": {"name": "r²SCAN, with Löwdin's projections of the states", "program": "our DFT code", "known_error": "In our tests on 61 crystals, our DFT code and VASP agreed within 0.05 eV on a centre and 1 point on a share nine times in ten, but another choice of orbitals often changes a share by 10 to 60% of itself, and typically moves a centre by 0.1 eV, or by 0.3 for an early metal's d and 0.7 for a metal's p."}, "notes": ["Our DFT code projects the states on free atoms' orbitals, made orthogonal by Löwdin's method, and our own script averages over energy, so counts and shares are approximate.", "A shell's centre is the mean energy of the middle 80% of its filled states, over all its element's atoms, and its marks are the means around their 10% and 90% points. Its count includes its share of the bonds, so a formally empty shell has one too.", "Energies are from the Fermi level, and states are counted down to −12 eV, or −17 for In 5s and In 5p. A shell may have gaps between its marks, so its centre is a mean and needn't be a level. Weight in a distant band can pull a mark far out, and the centre too.", "Densities of states are of both spins, and are converged to about 5%, except beside narrow peaks and in dips. Those at the Fermi level are averaged over about 0.1 eV, so beside a steep edge they take in its tail.", "The rest of the states lies in shells that aren't named, such as most elements' outer s, or in no orbital, as between the atoms. Most metals' empty p shells aren't projected on, so their neighbours' counts and shares take in part of that weight.", "The empty d shell of Ca is projected on for the shares, and not for the counts.", "The d shell of Ca is wide enough to take in part of the neighbours' states, so its weight at the Fermi level can be too high.", "These states are calculated without spin–orbit coupling, which would split In 5p."], "structure": {"cell": {"a": 7.759, "c": 3.157}, "sites": [["Ca", "2a", 0, 0, 0], ["Rh", "4g", 0.149, 0.649, 0], ["In", "4h", 0.3538, 0.8538, 0.5]], "relaxed_in": "r²SCAN", "starting_structure": "a calculated one from the Alexandria database"}, "values": {"filled_shells": {"Rh 4d": {"electrons_per_atom": 8.6, "centre_eV": -2.28, "lower_mark_eV": -3.8, "upper_mark_eV": -1.2}, "In 5s": {"electrons_per_atom": 1.1, "centre_eV": -6.37, "lower_mark_eV": -8.3, "upper_mark_eV": -3.2}, "In 5p": {"electrons_per_atom": 2.2, "centre_eV": -3.22, "lower_mark_eV": -6.5, "upper_mark_eV": -0.8}}, "states_at_the_fermi_level_per_eV_per_atom": 0.31, "mean_states_per_eV_per_atom_in_ranges_from_the_fermi_level": {"−1.5 to 0 eV": 0.59, "−0.3 to 0 eV": 0.31, "0 to 0.3 eV": 0.34, "0 to 1.5 eV": 0.45}, "shares_at_the_fermi_level_percent": {"Rh 4d": 44, "In 5p": 36, "Ca 3d": 7, "In 5s": 3, "the rest": 9}, "states_at_the_fermi_level_per_eV_per_atom_of_its_element": {"Ca 3d": 0.11, "Rh 4d": 0.35, "In 5s": 0.026, "In 5p": 0.29}}, "ground_state": {"method": "r²SCAN", "program": "our DFT code", "energy_above_hull_meV_per_atom": 12, "magnetic_order": "none"}, "notes_on_the_results": {"notes": ["Within 1.5 eV of the Fermi level the density of states, per eV and atom and averaged over about 0.1 eV, is highest (1.62) at the lower end of that range. Within 1.5 eV of the Fermi level it is lowest (0.26) at −0.50 eV."]}, "run_times": {"this_property": ["Our DFT code, r²SCAN single point with density of states, 2 runs (10 atoms, 275 k-points, 1,701-point k-mesh for the density of states): 17 to 21 s each on 16 vCPUs.", "Of these, the runs added for the analysis of the shells (methods run: r²SCAN) used 4.5 vCPU-minutes.", "Of these, the runs added for the analysis of the Fermi level (methods run: r²SCAN) used 5.6 vCPU-minutes.", "A calculation may also rest on runs that weren't added for it."]}}